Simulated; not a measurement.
{"formula": "CuCrS2", "space_group": "P3m1", "property": "relaxed structure and formation energy", "method": {"name": "r²SCAN", "program": "dft", "known_error": "On compounds other than oxides and halides in our tests, it missed measured formation enthalpies by 0.06 eV per atom and volumes by 1.6% on average. Its competing phases and elements may have used any of our builds. Put on one zero, their energies agreed within 0.13 meV per atom in nine of ten, but about one magnetic run in fifty ended in another state."}, "notes": ["A learned potential took the relaxation's first steps, and DFT finished it. No distortion of lower symmetry was looked for, except any that an order of spins or orbitals brings, so the crystal may be unstable against one.", "The hull is built from a list of measured and predicted phases of these elements, in the same method. Most of those were relaxed by a learned potential and then loosely by DFT, which in a few left the potential's cell as it was.", "In our tests the cohesive energies of 22 transition metals missed by 0.4 eV per atom on average, and a compound carries its elements' errors in proportion.", "A label such as S1 counts that element's sites, in the structure's order.", "The formation energy is relative to fcc Cu, antiferromagnetic bcc Cr and orthorhombic S₈.", "Its gap is called direct or indirect in the zone of the magnetic cell, which is twice as large as the crystal's primitive cell and folds its bands.", "r²SCAN can choose the wrong magnetic order, or give one to a crystal that really has none."], "caution": "Some of these results are doubtful; see the notes after them.", "structure": {"cell": {"a": 3.545, "c": 6.008}, "sites": [["Cu", "1a", 0, 0, 0], ["Cr", "1b", "1/3", "2/3", 0.4276], ["S", "1a", 0, 0, 0.6336], ["S", "1c", "2/3", "1/3", 0.1913]], "relaxed_in": "r²SCAN", "before_relaxation": {"source": "a calculated one from the Open Quantum Materials Database", "space_group": "P3m1", "cell": {"a": 3.564, "c": 5.985}, "sites": [["Cu", "1a", 0, 0, 0], ["Cr", "1b", "1/3", "2/3", 0.4253], ["S", "1a", 0, 0, 0.6286], ["S", "1c", "2/3", "1/3", 0.1896]]}}, "values": {"formation_energy_eV_per_atom": -0.742, "energy_above_hull_meV_per_atom": 37, "cohesive_energy_eV_per_atom": 4.06, "band_gap_eV": 0.68, "gap_is_direct": false, "least_direct_gap_eV": 1.14, "density_g_per_cm3": 4.56, "volume_Å3_per_atom": 16.35, "magnetic_order": "antiferromagnetic", "kind_of_order_is_decided_in_this_method": true, "net_moment_μB_per_formula_unit": 0.0, "dimensions_of_bonding": 3, "is_polar": true, "nearest_neighbours_Å": {"Cu–S": 2.2, "Cr–S": 2.39}, "neighbours": {"Cu": "4 S (1 at 2.20 and 3 at 2.35 Å) [CuS₄ tetrahedron, angles 98 to 119°]", "Cr": "6 S (3 at 2.39 and 3 at 2.49 Å) [CrS₆ octahedron, angles 87 to 96°]", "S1": "1 Cu at 2.20 Å and 3 Cr at 2.39 Å", "S2": "3 Cu at 2.35 Å and 3 Cr at 2.49 Å"}, "shortest_distances_of_other_pairs_Å": {"Cu–Cr": 3.28, "Cu–Cu": 3.55, "Cr–Cr": 3.55}, "lowest_mixture_of_other_formulas": [{"formula": "CuCr2S4", "space_group": "Fd-3m", "share_of_atoms": 0.875, "formation_energy_eV_per_atom": -0.89, "structure_is_from": "the Materials Project"}, {"formula": "Cu", "share_of_atoms": 0.125}], "energy_above_that_mixture_meV_per_atom": 37}, "measured": ["Measured on CrCuS2 (R3m): band gap 0.83 eV (nanostructure, UV-vis-NIR absorption).", "Measured on CrCuS2 (R3m): smallest direct gap 1.21 eV (nanostructure, UV-vis-NIR absorption).", "Measured on CrCuS2 (R3m): volume 16.20 Å³/atom (4 K, diffraction).", "Measured on CrCuS2 (R3m): volume 16.35 Å³/atom (300 K, diffraction).", "Measured on CrCuS2 (R3m): volume 16.35 Å³/atom (diffraction)."], "notes_on_the_results": {"notes": ["Through its 4 S, Cu shares edges with 3 Cr, and corners with 6 Cu (Cu–S–Cu 98°) and 6 Cr. Through its 6 S, Cr shares edges with 3 Cu and 6 Cr, and corners with 6 Cu.", "Another structure of this formula, a measured one (COD 9012113) in space group R3m, lies 27 meV per atom below the crystal. That structure has a formation energy of −0.769 eV per atom and 16.3 Å³ per atom, and is listed with 4 atoms in its primitive cell. On its own mesh of k-points, that structure's gap is 0.8 eV in r²SCAN (a full calculation may find another magnetic order, and a gap that differs by about 1 eV).", "Without a U, the gap in r²SCAN of a compound with moments on an open d shell can be several times too narrow."]}, "run_times": {"relaxation_and_ground_state": ["The learned potential PET-OMat, first guess at the structure, which DFT may not use (4 atoms): 13 s on 4 vCPUs (AMD EPYC).", "r²SCAN single point, 11 runs: from 3 s (4 atoms, 320 k-points, light settings) to 12 s (8 atoms, 256 k-points, spin-polarised, light settings) on 4 vCPUs (AMD EPYC), summing to 74 s.", "r²SCAN single point, 3 runs (16 atoms, spin-polarised, light settings): from 8 s to 11 s (both of those: 96 k-points) on 16 vCPUs (AMD EPYC), summing to 29 s.", "r²SCAN relaxation (4 atoms, 320 k-points, spin-polarised, 5 steps): 16 s on 4 vCPUs (AMD EPYC).", "r²SCAN single point with band energies (8 atoms, 324 k-points, bands at 113 k-points, spin-polarised): 10 s on 16 vCPUs (AMD EPYC).", "r²SCAN single point with band energies, 2 runs (8 atoms, 324 k-points, spin-polarised): 9 s (bands at 15 k-points) and 10 s (bands at 32 k-points) on 4 vCPUs (AMD EPYC).", "Together these used 19 vCPU-minutes."]}}